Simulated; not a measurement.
{"formula": "C4H4O4N2", "space_group": "P2_1/c", "property": "orbital make-up of the electronic states", "method": {"name": "r²SCAN+rVV10, with Löwdin's projections of the states", "program": "our DFT code", "known_error": "In our tests on 61 crystals, our DFT code and VASP agreed within 0.05 eV on a centre and 1 point on a share nine times in ten, but another choice of orbitals often changes a share by 10 to 60% of itself, and typically moves a centre by 0.1 eV, or by 0.3 for an early metal's d and 0.7 for a metal's p."}, "notes": ["Our DFT code projects the states on free atoms' orbitals, made orthogonal by Löwdin's method, and our own script averages over energy, so counts and shares are approximate.", "A shell's centre is the mean energy of the middle 80% of its filled states, over all its element's atoms, and its marks are the means around their 10% and 90% points. Its count includes its share of the bonds, so a formally empty shell has one too.", "What a shell has below the lowest energy that is counted, as in the 2s bands of N, O and F, is left out, so its count can be short.", "Energies are from the valence-band top, and states are counted down to −12 eV. A shell may have gaps between its marks, so its centre is a mean and needn't be a level. Weight in a distant band can pull a mark far out, and the centre too.", "The shares of the highest filled and the lowest empty state are means over any states that are degenerate with them. Those within 0.3 eV can differ, since a flatter band nearby can outweigh that state.", "The rest of the states lies in shells that aren't named, such as most elements' outer s, or in no orbital, as between the atoms.", "The remaining notes are on the crystal's structure and ground state.", "In a crystal of molecules, the gap in r²SCAN+rVV10 was typically 35 to 45% narrower than by G₀W₀ in our tests."], "caution": "The crystal's structure or ground state is in some doubt; see the notes after the results.", "structure": {"cell": {"a": 3.586, "b": 10.123, "c": 7.745, "beta": 100.23}, "sites": [["C", "4e", 0.0485, 0.0562, 0.0557], ["C", "4e", 0.2857, 0.0441, 0.2096], ["H", "4e", 0.0684, 0.6524, 0.4856], ["H", "4e", 0.4195, 0.5456, 0.7653], ["O", "4e", 0.2448, 0.2338, 0.771], ["O", "4e", 0.3595, 0.6436, 0.0535], ["N", "4e", 0.3939, 0.1592, 0.3155]], "relaxed_in": "r²SCAN+rVV10", "starting_structure": "a measured one from the Crystallography Open Database"}, "values": {"filled_shells": {"C 2p": {"electrons_per_atom": 2.8, "centre_eV": -4.47, "lower_mark_eV": -8.9, "upper_mark_eV": -0.6}, "H 1s": {"electrons_per_atom": 0.7, "centre_eV": -5.64, "lower_mark_eV": -8.7, "upper_mark_eV": -3.3}, "O 2p": {"electrons_per_atom": 4.4, "centre_eV": -2.77, "lower_mark_eV": -7.6, "upper_mark_eV": -0.5}, "N 2p": {"electrons_per_atom": 1.9, "centre_eV": -7.12, "lower_mark_eV": -8.2, "upper_mark_eV": -5.9}}, "shares_within_0.3_eV_of_the_valence_band_top_percent": {"C 2p": 70, "O 2p": 29, "the rest": 1}, "shares_within_0.3_eV_of_the_conduction_band_bottom_percent": {"C 2p": 42, "O 2p": 40, "N 2p": 16, "the rest": 2}, "shares_of_the_highest_filled_state_percent": {"C 2p": 77, "O 2p": 22, "the rest": 1}, "shares_of_the_lowest_empty_state_percent": {"C 2p": 44, "O 2p": 39, "N 2p": 15, "the rest": 1}}, "ground_state": {"method": "r²SCAN+rVV10", "program": "our DFT code", "energy_above_hull_meV_per_atom": 704, "magnetic_order": "none"}, "notes_on_the_results": {"notes": ["The remaining notes are on the crystal's structure and ground state.", "Its volume ends 10% smaller and its cell's a ends 6% shorter than in the measured structure from which it began. The calculation leaves out thermal and zero-point expansion."]}, "run_times": {"this_property": ["Our DFT code, r²SCAN+rVV10 single point with density of states (28 atoms, 84 k-points, 768-point k-mesh for the density of states): 34 s on 16 vCPUs (AMD EPYC)."]}}